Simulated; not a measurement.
{"film": "amorphous In–Zn oxide (In:Zn = 5:1)", "defect": "one H in an oxygen vacancy", "method": "Plane-wave PAW DFT in VASP 6.6.1, with the potentials In_d, Ga_d_GW, Zn, O and H, at 450 eV, in a periodic amorphous cell of about 72 metal atoms, made self-consistent at the one k-point (¼, ¼, ¼). Each run begins with a rough one in PBEsol, which in a charged cell gives a BRMIX warning, as it starts from neutral atoms. Every run is a single point at a structure that r²SCAN relaxed in our DFT code, in a cell that a learned potential had quenched. A defect's structure is a minimum from a search about one site. It needn't be the lowest there, nor its charge the stable one. The cell has one defect for about 100 O, and a uniform background cancels any charge. Its O are matched to the perfect film's by the least movement, which also names any vacant site, and a distance from the defect is from the nearest of that site and its H. r²SCAN and LAK are meta-GGAs, and HSE06 is a screened hybrid. A shift is a core electron's binding energy, as XPS sees it, less its element's mean in the perfect cell. An initial-state shift has no hole, and is that of the depth of r²SCAN's 1s level, for the metals too. A shift with the hole comes from the cost in total energy of taking an electron from one atom's O 1s, In 3d, Ga 2p or Zn 2p shell and out of the cell, while the valence electrons relax, without spin, and the atoms and the other core electrons are held. That cost less the 1s level's depth is set against its mean over eight O, or two atoms of that metal, drawn at random from the perfect cell, and the difference is added to the initial-state shift. A defect's cell is aligned with the perfect one on the levels of the half of the atoms that lie furthest from the defect. The atoms described are any hydroxyl's O, the nearest metal to any H on metal and, where electrons are trapped, the nearby metal or pair of metals whose spheres gain most s electrons in r²SCAN. Beside an H, those must also match the metals that hold the electrons in our DFT code. If that leaves no O or no metal, the most changed one is added, which is that within 4 Å whose 1s level the defect moves most, up or down. In, Ga and Zn count as bonded to O within 2.65, 2.35 and 2.5 Å, and to H within 2.45, 2.2 and 2.25, and H to O within 1.3.", "film's_making": "The film is modelled by 7 cubic, periodic and stoichiometric cells of 174 atoms, with no surface and no hydrogen of their own. A learned potential cooled each from a melt, at 30 K/ps from 1,900 to 700 K, at no pressure. Most compositions were cooled more slowly, but those like this one then tend to crystallise. 1 more of this film's cells was dropped for beginning to crystallise. r²SCAN relaxed the cells to zero pressure, though a cube keeps a shear stress of about 1 GPa, and aged them: it put a vacancy (neutral, and +2) or a proton at each O, or a hydride beside each metal atom, relaxed, undid that and relaxed again, and kept any form that was over 0.04 eV lower with no O–O or metal–metal bond. A wider search can still find lower ones. A sputtered or ALD film isn't made so, and its structure may differ.", "known_errors": "An initial-state shift can have the wrong sign beside a defect: in our first 450 or so defects, r²SCAN's hole added 0.4 to 1.0 eV at a hydroxyl, and took 0.3 to 1.0 eV from a metal with trapped electrons, 0.2 ± 0.1 from a hydride's metal and 0.1 ± 0.2 from an O beside a vacancy. Beside a charged defect that was alone, with no free carriers, the shifts would be roughly 0.2 eV higher for each positive charge and lower for each negative one, which can be 100% of them, and that isn't added. The few drawn atoms leave the zero of the shifts with a hole unsure by about 0.04 eV, or 8% of a shift of 0.5 eV. In five defects' cells, a cutoff of 600 eV or four k-points moved r²SCAN's shifts by at most 0.01 eV, or 2% of their mean size. Between gases, such shifts were within about 5% of those of PySCF with all electrons, though each metal had only two or three gases. No larger cell was tried, and no second code has repeated a film.", "lab_check": "Against hydroxyls' measured O 1s shifts in eight crystalline hydroxides and oxyhydroxides, r²SCAN's were 14% (0.16 eV) off on average, mostly too small, which passes our bar of 25%. LAK's and HSE06's were 12% off. In amorphous InGaZnO₄, ZnGa₂O₄ and ZnAl₂O₄, seven separations of O 1s from a metal's line, less the same in that metal's own oxide, were 92% (0.23 eV) off in r²SCAN, which misses that bar, though the sources themselves scatter by 0.1 to 0.3 eV. The shifts of metal–metal bonds in GaSe and InSe had the right sign and were 33% too small, but are too few for a test. No shift at a vacancy or a hydride was checked.", "series": "XPS shifts: single H atoms in oxygen vacancies in amorphous In–Zn oxide (In:Zn = 5:1)", "cell": {"name": "cell 6, site 100", "atoms_with_no_defect": "In60 Zn12 O102", "side_Å": 13.24, "film's_density_g/cm³": 6.63}, "charge": "+1", "hydrogen_is": "H on metal", "metals_about_the_vacant_site_in_the_perfect_film": "In2Zn", "atoms_within_4_Å_of_the_defect_or_described_below,_by_their_numbers_in_this_cell,_xyz_in_Å": "the vacant site: -0.44 0.01 0.31; H 173: 0.00 0.00 0.00; Zn 69: -0.37 -0.82 -1.35; In 8: 1.39 1.29 0.15; In 38: -2.99 0.20 0.42; O 156: -0.42 -2.22 1.61; O 145: -2.19 0.09 -1.61; Zn 65: -1.18 1.17 2.58; O 86: 0.56 1.83 2.09; O 168: -0.06 2.81 -0.38; O 137: 2.33 -0.34 1.61; O 77: 2.19 -1.78 -0.70; O 89: -2.52 -0.30 2.47; O 102: 0.61 -0.32 -3.01; O 129: -2.57 2.07 1.24; O 153: -0.55 -2.81 -1.38; In 9: 1.63 -2.33 1.50; O 88: 3.01 0.89 -1.11; O 122: -3.24 -1.87 -0.09; In 13: -1.77 -3.41 0.41; In 47: -1.49 -1.91 3.45; In 50: 2.71 -0.87 -2.57; In 35: 1.76 0.70 3.43; Zn 60: 1.41 -3.46 -1.37; O 106: -0.17 0.02 4.29", "about_this_form": ["The film doesn't go back once this defect is undone, so its changes include a lasting rearrangement."], "atoms": [{"line": "O 1s of atom 122", "is": "the most changed O within 4 Å", "neighbours_(and_how_many_O_each_metal_has)": "In at 2.15 Å (5 O), In at 2.19 Å (6 O), In at 2.19 Å (6 O), In at 2.38 Å (6 O)", "from_the_defect_Å": 3.39, "in_the_perfect_film": "In at 2.09 Å (5 O), In at 2.09 Å (6 O), In at 2.11 Å (6 O)", "moved_from_there_Å": 0.36, "initial-state_shift_in_r²SCAN_eV": -0.13, "of_which_the_change_from_the_perfect_film_eV": 0.37, "shift_with_the_hole_eV": {"r²SCAN": -0.21, "LAK": -0.21, "HSE06": -0.22}}, {"line": "Zn 2p of atom 69", "is": "the nearest metal to an H on metal", "neighbours": "O at 1.99, 2.00 and 2.06 Å; H at 1.62 Å; nearest metal In at 3.13 Å", "from_the_defect_Å": 1.62, "in_the_perfect_film": "O at 1.90, 1.97, 2.00 and 2.11 Å; nearest metal In at 3.00 Å", "moved_from_there_Å": 0.16, "initial-state_shift_in_r²SCAN_eV": 0.66, "of_which_the_change_from_the_perfect_film_eV": 0.75, "shift_with_the_hole_eV": {"r²SCAN": 0.36, "LAK": 0.37, "HSE06": 0.35}}], "other_atoms_within_4_Å": {"columns": "the atom (and its neighbours), its distance from the defect in Å, its initial-state shift in r²SCAN, and the change in that from the perfect film, in eV", "rows": ["In 8 (5 O and 1 H, was 6 O) 1.90 0.08 0.01", "In 38 (5 O, was 6 O) 2.55 0.07 0.53", "O 156 (In3, was In4) 2.58 -0.33 -0.30", "O 145 (In3Zn) 2.59 0.38 0.15", "Zn 65 (5 O, was 4 O) 2.65 -0.12 -0.01", "O 86 (In3Zn) 2.74 -0.07 -0.11", "O 168 (In3, was In4) 2.84 -0.47 -0.21", "O 137 (In4) 2.85 -0.05 -0.08", "O 77 (In3Zn) 2.91 -0.18 -0.01", "O 89 (In3Zn) 3.02 -0.13 0.34", "O 102 (In3Zn) 3.09 0.32 0.01", "O 129 (In2Zn2) 3.10 -0.12 0.15", "O 153 (InZn3) 3.18 0.36 0.12", "In 9 (5 O) 3.22 0.15 -0.21", "O 88 (In4) 3.33 -0.16 -0.09", "In 13 (6 O) 3.67 -0.12 -0.01", "In 47 (6 O) 3.83 0.00 0.18", "In 50 (6 O) 3.83 -0.38 0.04", "In 35 (5 O) 3.88 -0.10 0.03", "Zn 60 (4 O) 3.98 0.22 0.03", "O 106 (In3Zn2, was In3Zn) 3.99 0.00 -0.18"]}, "initial-state_shifts_in_r²SCAN_of_the_cell's_101_O": {"mean_change_from_the_perfect_film_of_the_13_within_4_Å_eV": 0.01, "greatest_eV": {"here": 0.6, "at_the_same_sites_in_the_perfect_film": 0.65}, "number_over_+0.8_eV": {"here": 0, "at_the_same_sites_in_the_perfect_film": 0}}, "rough_addition_to_the_shifts_beside_the_defect_if_it_were_alone,_with_no_background_or_free_carriers,_as_a_point_charge_in_the_film's_calculated_static_permittivity_eV": 0.16, "mean_seconds_for_one_hole_on_16_vCPUs,_with_the_last_two_starting_from_r²SCAN's_orbitals": {"the start in PBEsol": 227, "r²SCAN": 300, "LAK": 452, "HSE06": 2163}, "run_times": ["r²SCAN ground state, with core levels and field gradients, in VASP, 2 runs (174 atoms): 502 to 717 s each on 16 vCPUs (AMD EPYC, Intel Xeon).", "single points with a core hole in r²SCAN, then LAK, then HSE06, in VASP, 2 runs (174 atoms): 3,008 to 3,281 s each on 16 vCPUs (AMD EPYC, Intel Xeon).", "LAK ground state, with core levels and field gradients, in VASP (174 atoms): 850 s on 16 vCPUs (AMD EPYC).", "HSE06 ground state, with core levels and field gradients, in VASP (174 atoms): 3,282 s on 16 vCPUs (AMD EPYC)."]}